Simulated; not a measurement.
{"formula": "GaMo4S8", "space_group": "F-43m", "property": "relaxed structure and formation energy", "method": {"name": "r²SCAN", "program": "dft", "known_error": "On compounds other than oxides and halides in our tests, it missed measured formation enthalpies by 0.06 eV per atom and volumes by 1.6% on average."}, "notes": ["A learned potential took the relaxation's first steps, and DFT finished it. No distortion of lower symmetry was looked for, except any that an order of spins or orbitals brings, so the crystal may be unstable against one.", "The hull is built from a list of measured and predicted phases of these elements, in the same method. Most of those were relaxed by a learned potential and then loosely by DFT, which in a few left the potential's cell as it was.", "In our tests the cohesive energies of 22 transition metals missed by 0.4 eV per atom on average, and a compound carries its elements' errors in proportion.", "A label such as S1 counts that element's sites, in the structure's order.", "The formation energy is relative to α-Ga, bcc Mo and orthorhombic S₈.", "Our list of phases has no other structure of this formula, so none was compared.", "r²SCAN can choose the wrong magnetic order, or give one to a crystal that really has none."], "caution": "Some of these results are doubtful; see the notes after them.", "values": {"formation_energy_eV_per_atom": -0.928, "energy_above_hull_meV_per_atom": 0, "cohesive_energy_eV_per_atom": 4.7, "band_gap_eV": 0.32, "gap_is_direct": false, "least_direct_gap_eV": 0.42, "density_g_per_cm3": 5.03, "volume_Å3_per_atom": 18.05, "magnetic_order": "ferromagnetic", "kind_of_order_is_decided_in_this_method": false, "net_moment_μB_per_formula_unit": 1.0, "dimensions_of_bonding": 3, "is_polar": false, "nearest_neighbours_Å": {"Ga–S": 2.29, "Mo–S": 2.34}, "neighbours": {"Ga": "4 S at 2.29 Å [GaS₄ tetrahedron]", "Mo": "6 S (3 at 2.34 and 3 at 2.62 Å) and 3 Mo at 2.81 Å [MoS₆ octahedron, uneven bonds, angles 75 to 104°]", "S1": "1 Ga at 2.29 Å and 3 Mo at 2.62 Å", "S2": "3 Mo at 2.34 Å"}, "lowest_mixture_of_other_formulas": [{"formula": "MoS2", "space_group": "P6_3/mmc", "share_of_atoms": 0.824, "formation_energy_eV_per_atom": -0.977, "structure_is_from": "the Materials Project"}, {"formula": "GaS", "space_group": "P6_3/mmc", "share_of_atoms": 0.132, "formation_energy_eV_per_atom": -0.777, "structure_is_from": "the Materials Project"}, {"formula": "Mo3Ga", "space_group": "Pm-3n", "share_of_atoms": 0.044, "formation_energy_eV_per_atom": -0.187, "structure_is_from": "the Materials Project"}], "energy_above_that_mixture_meV_per_atom": -12}, "measured": ["Measured at an unlisted temperature: a = 9.740 Å (Journal of Solid State Chemistry, 1984; COD 1008242). The relaxed volume is 1.6% larger. In the measured cell, the relaxed fractional coordinates put every atom within 0.02 Å of its measured place.", "Measured: volume 17.77 Å³/atom (diffraction)."], "structure": {"cell": {"a": 9.791}, "sites": [["Ga", "4a", 0, 0, 0], ["Mo", "16e", 0.3984, 0.3984, 0.3984], ["S", "16e", 0.135, 0.135, 0.135], ["S", "16e", 0.6331, 0.6331, 0.6331]], "relaxed_in": "r²SCAN", "before_relaxation": {"source": "a measured one from the Crystallography Open Database", "space_group": "F-43m", "cell": {"a": 9.74}, "sites": [["Ga", "4a", 0, 0, 0], ["Mo", "16e", 0.3974, 0.3974, 0.3974], ["S", "16e", 0.135, 0.135, 0.135], ["S", "16e", 0.6343, 0.6343, 0.6343]]}}, "notes_on_the_results": {"notes": ["The relaxed crystal is itself among the listed phases, one from the Materials Project, and the Materials Project or the COD lists a sample in its space group.", "The magnetic order is undecided, since the lowest states are too close to rank with confidence.", "A distortion to a lower symmetry strains the crystal by up to 1.2% and shifts atoms by up to 0.05 Å, which is averaged out in the structure that is given. Before that averaging, 3/4 of Mo has 6 S at 2.33 to 2.62 Å and 1/4 has 6 S (3 at 2.35 and 3 at 2.64 Å).", "The band gap is indirect, from X to Γ. Both edges of the gap belong to the minority spin. The least direct gap within one spin lies at a point near k = (0.8, 0.5, 0.2). Here k is in the reciprocal axes of the conventional cell.", "In r²SCAN, a gap as narrow as this crystal's is often half the real one, or less."]}, "run_times": {"relaxation_and_ground_state": ["r²SCAN single point, 16 runs: from 11 s (13 atoms, 5×5×5 k-mesh, spin-polarised, light settings) to 1.9 min (26 atoms, 108 k-points, spin-polarised, light settings) on 4 vCPUs, summing to 8.4 min.", "r²SCAN single point, 11 runs (spin-polarised): from 8 s (26 atoms, 49 k-points, light settings) to 56 s (13 atoms, 5×5×5 k-mesh, light settings) on 16 vCPUs, summing to 4.4 min.", "r²SCAN relaxation, 2 runs (13 atoms, spin-polarised): 27 s (6×6×6 k-mesh, 5 steps) and 41 s (108 k-points, 8 steps) on 16 vCPUs (AMD EPYC).", "r²SCAN single point with band energies, 2 runs (13 atoms, 243 k-points, spin-polarised): 21 s (bands at 67 k-points) and 24 s (bands at 16 k-points) on 16 vCPUs (AMD EPYC).", "Together these used 2.2 vCPU-hours."]}}